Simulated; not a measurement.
{"formula": "NpTe2Br2", "space_group": "C2/m", "property": "refractive index and optical absorption", "method": {"name": "r²SCAN+rVV10 by independent particles, moved to HSE06's gap, without excitons, local fields, phonons or spin–orbit coupling", "program": "dft", "known_error": "We have no test on magnets, and in our tests on 54 other crystals with direct gaps over 1.2 eV, it missed the refractive index measured below the gap by 3% on average."}, "notes": ["Spin–orbit coupling, which is left out, splits a partly filled f shell, and may change the gap and this spectrum markedly.", "The onsets share the error of HSE06's gap. We have no test on such magnets, and in our tests on four magnetic dioxides of actinides HSE06 missed the measured gap by 0.3 eV on average.", "Coordinates of k are in the reciprocal axes of the conventional cell.", "The remaining notes are on the crystal's structure and ground state.", "A partly filled 5f shell has several states in r²SCAN, and a calculation can end in one that is up to 0.1 eV per atom above the lowest, with another gap and another ranking of the magnetic orders.", "The ground state's moments on neptunium are the spins alone, without the orbital moments that spin–orbit coupling brings. The real moments on neptunium, and their order, may be quite different, or they may vanish.", "r²SCAN puts the filled 5f levels of neptunium too high and the empty ones too low, so the real gap may be much wider than r²SCAN's, as it was by 1.5 to 2 eV in our tests of three dioxides.", "r²SCAN+rVV10 can choose the wrong magnetic order, or give one to a crystal that really has none."], "caution": "The crystal's structure or ground state is in some doubt; see the notes after the results.", "structure": {"cell": {"a": 7.204, "b": 14.483, "c": 7.317, "beta": 114.9}, "sites": [["Np", "4g", 0, 0.1555, 0], ["Te", "4i", 0.1326, 0, 0.348], ["Te", "4i", 0.3532, 0, 0.1304], ["Br", "8j", 0.2147, 0.2115, 0.7496]], "relaxed_in": "r²SCAN+rVV10", "starting_structure": "a calculated one from the Alexandria database"}, "values": {"refractive_index_at_long_wavelengths": 3.13, "electronic_permittivity": 9.95, "refractive_index_at_589_nm": 2.59, "refractive_index_at_589_nm_by_polarisation": {"at 57° from c": 1.63, "at 4° from b": 2.26, "at 33° from a": 3.87}, "birefringence_at_long_wavelengths": 0.884, "birefringence_at_589_nm": 2.241, "abbe_number": null, "onset_of_direct_absorption_at_1_per_μm_eV": 0.94, "onset_above_band_gap_eV": 0.44, "onset_of_direct_absorption_at_10_per_μm_eV": 1.01, "direct_absorption_at_589_nm_per_μm": 22, "efficiency_of_an_ideal_solar_cell_0.5_μm_thick_by_direct_absorption_percent": 11.0}, "ground_state": {"method": "r²SCAN+rVV10", "program": "dft", "energy_above_hull_meV_per_atom": 113, "magnetic_order": "antiferromagnetic", "kind_of_order_is_decided_in_this_method": false}, "notes_on_the_results": {"notes": ["Every transition is moved up by 0.44 eV, which makes the least direct gap 0.94 eV, as in HSE06. The band gap in HSE06 is 0.50 eV, and without phonons nothing is absorbed between the two.", "The transition across r²SCAN+rVV10's least direct gap, at the zone-boundary point k = (0, 1, 0.5), is weak: its Kane energy 2|p|²/m is 0.08 eV, as a mean over polarisations. No transition at that point up to 3.0 eV higher has a mean Kane energy of 1 eV. But absorption is strong just above that gap, so the transition across the least direct gap doesn't describe the edge.", "The polarisations' onsets lie close together: their spread, from where one reaches 1 per μm to where all do, is 0.03 eV.", "Up to 8 eV, the mean ε₂, smoothed by 0.1 eV, has peaks of 12 at 1.1 eV, 4.8 at 2.0 eV and 6.3 at 3.5 eV.", "Light of 589 nm lies above the direct gap, so the index there is the real part of a complex one, which we haven't tested and which can change fast with the wavelength. The mean index doesn't rise from 656 nm to 486, where it is 3.00 and 2.26, so it has no Abbe number.", "The mean indices, the absorption, its onsets and the efficiency are from n and k averaged over the three principal polarisations, whose permittivities are the eigenvalues of the complex tensor. The electronic permittivity is the mean of those eigenvalues in the static limit, and so needn't be the mean index squared. At 589 nm the three polarisations have indices of 1.63, 2.27 and 3.86, and coefficients 4πk/λ of 43, 4.9 and 17 per μm. Where the polarisations differ much, a real film or powder can be far from their mean, depending on its grains' size and orientation. Strong transitions at lower photon energies push at least one polarisation's ε₁ near or below zero there. Local fields and those transitions' lifetimes would move and weaken that resonance, so the values at this wavelength are only rough.", "Sunlight (AM1.5G) offers 66.7 mA/cm² above the band gap of 0.50 eV, of which a film 500 nm thick on a mirror, with no reflection at its front, absorbs 51.2 by direct transitions. With only the radiative loss of a perfect absorber with that gap, a film's efficiency would be 11.0%.", "In a magnet one shift for all transitions is crude, and those within an ion's own shell, which colour many such crystals, are missing. Its magnetic order, with its orbitals, has less symmetry than the given structure, and so adds to any difference between polarisations. Domains, or warmth, would average that part out. Local fields would lower the index and the absorption most for light polarised perpendicular to its layers. In our tests on four layered semiconductors, that index less the one within the layers was 0.2 to 0.6 too high, so a large birefringence may be half the real one, and a small one many times too small or of the wrong sign. With Np, spin–orbit coupling could lower the edge by anything from almost nothing to about 1.2 eV, and no value from this spectrum is corrected for that. If p, d or f levels of Np and Te form a band edge, spin–orbit coupling mixes them, which can brighten a weak or forbidden transition, though not one that parity forbids. r²SCAN+rVV10 misplaces the f levels of Np, so the transitions from or to them are unreliable.", "The remaining notes are on the crystal's structure and ground state.", "A distortion to a lower symmetry strains the crystal by up to 0.3% and shifts atoms by up to 0.05 Å, which is averaged out in the structure that is given."]}, "run_times": {"this_property": ["HSE06 single point with band energies, 5 runs (10 atoms, 3×3×3 k-mesh, spin-polarised): from 14 min to 31 min (both of those: bands at 15 k-points) on 16 vCPUs, summing to 2.0 h.", "PBEsol+U single point, 2 runs (10 atoms, 8 k-points, spin-polarised): 7 to 81 s each on 4 vCPUs (AMD EPYC).", "PBEsol+U search for the lowest filling of the orbitals (10 atoms, 8 k-points, spin-polarised, light settings): 82 s on 4 vCPUs (AMD EPYC).", "r²SCAN+rVV10 single point with independent-particle optics, 2 runs (10 atoms, 5×5×5 k-mesh, spin-polarised): 12 min (1 k-point for the optics, 42 empty bands) and 28 min (84 empty bands, k·p interpolation between the k-points) on 16 vCPUs (Intel Xeon).", "Together these used 43 vCPU-hours."]}}